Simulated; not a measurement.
{"formula": "Ba4Mn3PuO12", "space_group": "C2/m", "property": "effective masses", "method": {"name": "r²SCAN+U without spin–orbit coupling or phonons, as the bare bands' conductivity masses, averaged over each edge's carriers at 300 K", "program": "The DFT code and BoltzTraP2 26.3.1"}, "notes": ["A carrier's mass is the harmonic mean over directions.", "The distance to the next band is the least at one k-point, among the states within 0.1 eV of the edge.", "The moments are held in their order, which a real crystal may have lost at 300 K. Another order, even of nearly the same energy, can halve or double a heavy mass.", "Values are capped at 50 mₑ. A heavier mass is only rough, and the interpolation's noise can make it far too light.", "These masses can depend strongly on the U, and with the same U two codes differed by a quarter in one of our tests. Real carriers in such a crystal may hop as small polarons, which are left out.", "In reality an actinide's 5f bands are much changed by spin–orbit coupling and by correlation, which are left out, so the figures for any edge that is made of them are only a rough guide.", "The remaining notes are on the crystal's structure and ground state.", "A partly filled 5f shell has several states in r²SCAN, and a calculation can end in one that is up to 0.1 eV per atom above the lowest, with another gap and another ranking of the magnetic orders. An order of the 5f electrons can distort a crystal far more here than it really does: in our tests it strained a cubic one by 3.5%.", "r²SCAN puts the filled 5f levels of plutonium too high and the empty ones too low, so the real gap may be much wider than r²SCAN's, as it was by 1.5 to 2 eV in our tests of three dioxides.", "With spin–orbit coupling a gap in r²SCAN+U is usually too narrow, so it needn't be nearer the real one than the gap without.", "r²SCAN+U can choose the wrong magnetic order, or give one to a crystal that really has none."], "caution": "Some of these results are doubtful; see the notes after them.", "structure": {"cell": {"a": 10.071, "b": 5.808, "c": 10.164, "beta": 110.05}, "sites": [["Ba", "4i", 0.2222, 0, 0.6549], ["Ba", "4i", 0.3678, 0, 0.1051], ["Mn", "2a", 0, 0, 0], ["Mn", "4i", 0.0832, 0, 0.2623], ["Pu", "2d", 0, 0.5, 0.5], ["O", "4i", 0.107, 0, 0.8781], ["O", "4i", 0.2718, 0, 0.379], ["O", "8j", 0.0318, 0.238, 0.3613], ["O", "8j", 0.1148, 0.2193, 0.1285]], "relaxed_in": "r²SCAN+U (U = 1.7 eV on Mn)", "starting_structure": "a guess, made by putting other elements into another crystal's structure, and relaxing or resizing it with learned potentials"}, "values": {"electron_mass_mₑ": 12, "electron_masses_by_direction_mₑ": {"along b": 4.8, "along c": 21, "normal to the bc plane": "over 50"}, "electron_density_of_states_mass_mₑ": 8.7, "effective_density_of_conduction_states_at_300_K_per_cm3": 6.4e+20, "distance_to_the_next_conduction_band_of_its_spin_eV": 0.1, "hole_mass_mₑ": 7.1, "hole_masses_by_direction_mₑ": {"along b": 2.7, "at 8° from a": 27, "at 8° from the normal to the ab plane": "over 50"}, "hole_density_of_states_mass_mₑ": 6.3, "effective_density_of_valence_states_at_300_K_per_cm3": 4e+20, "distance_to_the_next_valence_band_of_its_spin_eV": 0.02}, "ground_state": {"method": "r²SCAN+U", "program": "dft", "energy_above_hull_meV_per_atom": 0, "magnetic_order": "antiferromagnetic"}, "notes_on_the_results": {"notes": ["Electrons: 4.75 mₑ along b, 21.4 along c and 6300 normal to the bc plane, with a harmonic mean of 11.6. Their density-of-states mass, with all bands and valleys, is 8.65 mₑ. At the edge's own wavevector, the next band of its spin lies 0.27 eV higher. Among the states within 0.1 eV of the edge, that vertical distance falls to about 0.10 eV.", "Holes: 2.67 mₑ along b, 27.2 at 8° from a and 88 at 8° from the normal to the ab plane, with a harmonic mean of 7.09. Their density-of-states mass, with all bands and valleys, is 6.35 mₑ. At the edge's own wavevector, the next band of its spin lies 0.13 eV lower. Among the states within 0.1 eV of the edge, that vertical distance falls to about 0.02 eV.", "The gap of these bands, 1.15 eV, is well under HSE06's, 2.77, so their edges may be other states than the real ones, or have other shapes.", "The magnetic cell is twice as large as the crystal's primitive cell. That folds the bands, so the next band can be the same one, brought from another wavevector.", "The remaining notes are on the crystal's structure and ground state.", "The crystal's relaxation began in space group R-3m with 20 atoms in the primitive cell, and didn't keep that symmetry.", "The ground state's moments on plutonium are the spins alone, without the orbital moments that spin–orbit coupling brings. The real moments on plutonium, and their order, may be quite different, or they may vanish.", "The ground state's band edges weren't searched for again with spin–orbit coupling, so its gap with that may be too wide."], "on_the_method": {"known_error": "We have no test on magnets or on bands as narrow as its electrons' and holes', whose masses depend strongly on the functional and the U, and whose real carriers often hop as small polarons."}}, "run_times": {"this_property": ["r²SCAN+U single point with band energies, 6 runs (40 atoms, 80 k-points, spin-polarised): from 3.6 min (bands at 33 k-points) to 9.8 min (bands at 160 k-points) on 16 vCPUs (Intel Xeon), summing to 40 min.", "BoltzTraP2, band interpolation and Boltzmann transport (40 atoms, 16 bands, 192 irreducible k-points): 4 s on 4 vCPUs (Intel Xeon).", "Together these used 11 vCPU-hours."]}}